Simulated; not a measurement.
{"material": "amorphous HfO₂", "defect": "Pt in place of Hf", "method": "These results are calculated by density functional theory, in the hybrid HSE06 unless a key names another functional. The film is modelled by 6 periodic cells, with no surface, which were chosen from 12 for a low energy and a wide gap. First the learned potential PET-MAD-S 1.6 quenched them from the melt at about 70 K/ps, with springs to keep hot anions from pairing. r²SCAN then aged each by keeping whichever of over 100 local disturbances lowered it, and r²SCAN+rVV10 relaxed it to zero stress. Plain r²SCAN then relaxed its atoms once more. Each site is a random Hf atom of a cell. The film only relaxes about the defect, and isn't melted or annealed with it, so an impurity that was there during growth may be bonded otherwise. Our plane-wave PAW DFT code relaxed each charge at fixed volume and spin, first in r²SCAN (500 eV) from distorted starts and from the neighbouring charges' structures, and then in HSE06 (450 eV) from the best of those, at Γ. Spin–orbit coupling and zero-point motion are left out. Charged cells have Kumagai and Oba's correction, and vertical levels that of Gake et al., both in our own code, with the film's dielectric constants from perturbation theory in r²SCAN, at Γ in one to three of its cells.", "known_error": "In our tests, mostly on vacancies, H and main-group guests in oxides and nitrides, a site's thermodynamic level in HSE06 moved by 0.05 eV in VASP at the same structures (root mean square), by 0.2 in a cell four times as large, and by 0.2 with 60% more starts, which moved a mean of six sites by 0.1. Most hardly moved, and a few by 1 eV or more. Those starts moved HSE06's vertical levels by 0.4 eV, and formation energies in both HSE06 and r²SCAN by 0.2, apart from two sites in Si₃N₄. Where we compared them, HSE06's gaps of such cells lay from about 1.5 eV under measured ones (SiO₂ and AlN) to about 1 over (Nb₂O₅), so whether a level near an edge is in a real film's gap isn't settled.", "check_against_measurements": "In HSE06, eleven vertical levels in amorphous oxides were 0.9 eV from measured absorption, photoemission and detrapping energies (root mean square), which misses our bar of 0.6, though an absorption also has the attraction that these leave out. The error in a change was 1.2 eV, against 2.1 for predicting none. HSE06's thermodynamic levels in two silicate glasses failed against redox potentials in melts: under 80% of pairs were in order, and changes were worse than predicting none. A melt compensates each charge and these cells don't, and the errors follow the defect's charge, by about 1 eV for each unit.", "definitions": "A level is the Fermi level at which two relaxed charges are equal in energy, whatever barrier lies between them. A vertical level keeps the atoms of its first charge, and has no attraction between electron and hole. Each method's edges are its own highest filled and lowest empty levels of the same cell with nothing added. They can be tail states, and they and the film's own traps can lie on the miscoordinated atoms that a fast quench leaves. U is the level at which a charge gains an electron less that at which it loses one. It is given only at sites where every carrier is on or beside the defect, and the spin on the Pt changes in both steps with no bond between anions made or broken, so its mean needn't be the difference of the mean levels. A carrier counts as spread if under about half of it lies in a sphere of 15 atoms' volume. So small a cell can't hold a shallow, hydrogen-like state. A state with no unpaired electron is spin-restricted. Each method has its own state of each charge, which is the lowest that it found, except that one with a spread carrier has to be 0.7 eV lower to count, and one with a carrier trapped elsewhere 0.5 eV. Charges that weren't tried can be lower, as the film itself can trap further carriers. A bond is any contact within 0.45 Å of the covalent radii's sum that no third atom bridges at over 80°. Formation energies have the Fermi level at the method's own valence edge, and exchange atoms with fcc Pt and hcp Hf. They leave out what the glass itself gained, where undoing the defect shows a gain. If the Pt held all the change, its formal valence would be the charge plus 4. An atom's spin or share is that in its Voronoi cell.", "charges_tried": ["+1", "0", "−1", "−2", "−3", "−4"], "site": "1 of 6", "place_angstrom": [4.3, 10.54, 1.34], "bonds_of_the_Hf_that_was_there_in_r2scan": "O at 1.99, O at 2.05, O at 2.08, O at 2.09, O at 2.14, O at 2.18 Å", "the_host_cells_atoms_by_number_of_bonds_in_r2scan": {"Hf": {"6": 14, "7": 14, "8": 8}, "O": {"2": 1, "3": 41, "4": 29, "5": 1}}, "structure_before_relaxing_made_from_the_r2scan_host": {"lattice_angstrom": [[10.566, 0.143, -0.157], [0.142, 10.863, -0.103], [-0.16, -0.101, 11.085]], "positions_angstrom": {"Hf1": [2.83, 9.88, 4.2], "Hf2": [1.1, 7.46, 5.82], "Hf3": [1.39, 3.92, 6.67], "Hf4": [3.85, 0.9, 6.82], "Hf5": [7.63, 8.93, 0.02], "Hf6": [0.51, 0.97, 2.54], "Hf7": [5.43, 5.91, 0.82], "Hf8": [6.88, 2.79, 9.57], "Hf9": [0.2, 3.37, 9.79], "Hf10": [7.76, 5.95, 9.0], "Hf11": [4.7, 8.28, 9.58], "Hf12": [6.27, 1.46, 5.02], "Hf13": [2.4, 4.17, 1.29], "Hf14": [9.91, 8.02, 3.05], "Hf15": [9.15, 10.54, 5.29], "Hf16": [3.37, 2.3, 9.87], "Hf17": [4.66, 7.24, 6.59], "Hf18": [7.89, 0.35, 2.36], "Hf19": [9.37, 0.56, 10.02], "Hf20": [6.86, 10.21, 8.13], "Hf21": [10.09, 8.23, 8.78], "Hf22": [8.76, 3.55, 6.16], "Hf23": [6.33, 8.5, 3.11], "Hf24": [0.06, 4.59, 3.46], "Hf25": [2.98, 2.38, 4.25], "Hf26": [1.3, 10.69, 7.79], "Hf27": [5.25, 2.62, 1.64], "Hf28": [8.43, 3.65, 1.19], "Hf29": [0.07, 6.25, 0.44], "Hf30": [7.87, 7.48, 5.91], "Hf31": [2.57, 5.91, 9.0], "Hf32": [5.49, 4.24, 6.86], "Hf33": [1.37, 9.25, 11.39], "Hf34": [6.95, 5.21, 3.91], "Hf35": [3.57, 5.76, 3.68], "O36": [3.37, 9.23, 10.92], "O37": [9.57, 8.49, 5.09], "O38": [4.22, 0.54, 4.81], "O39": [8.63, 4.25, 3.15], "O40": [2.27, 2.12, 6.36], "O41": [9.65, 5.28, 9.69], "O42": [1.65, 5.54, 2.61], "O43": [7.63, 1.1, 8.89], "O44": [7.4, 4.0, 7.93], "O45": [3.64, 5.94, 1.58], "O46": [0.39, 12.24, 8.94], "O47": [6.81, 3.52, 5.24], "O48": [5.11, 5.43, 5.17], "O49": [10.19, 3.73, 7.6], "O50": [8.99, 2.66, 10.37], "O51": [10.46, 3.65, 5.08], "O52": [4.62, 2.68, 5.79], "O53": [3.1, 7.26, 5.18], "O54": [4.35, 1.15, 11.2], "O55": [5.33, 8.9, 7.7], "O56": [0.48, 11.11, 0.58], "O57": [2.15, -0.59, 2.12], "O58": [1.9, 2.61, -0.04], "O59": [2.14, 3.74, 8.69], "O60": [1.23, 8.68, 4.12], "O61": [7.28, 10.46, 4.15], "O62": [7.04, 4.73, 10.56], "O63": [3.84, 1.41, 2.5], "O64": [6.16, 7.8, 1.01], "O65": [2.97, 0.69, 8.67], "O66": [1.38, 2.88, 2.81], "O67": [6.01, 9.84, 10.01], "O68": [10.43, 4.32, 0.96], "O69": [8.49, 10.78, 0.35], "O70": [8.93, 7.05, 7.67], "O71": [0.64, 8.7, 7.35], "O72": [0.51, 8.13, 1.46], "O73": [8.61, 9.6, 9.19], "O74": [5.5, 6.5, 3.01], "O75": [8.98, 7.48, 10.52], "O76": [10.68, 6.4, 4.44], "O77": [6.57, 1.85, 3.04], "O78": [4.28, 3.85, 0.23], "O79": [2.4, 4.37, 4.91], "O80": [1.57, 5.08, 10.73], "O81": [3.95, 5.31, 7.51], "O82": [3.97, 3.81, 2.96], "O83": [7.83, 7.12, 3.82], "O84": [8.25, 5.44, 5.61], "O85": [5.99, 8.08, 5.23], "O86": [9.84, 10.76, 3.3], "O87": [0.06, 11.17, 6.43], "O88": [6.11, -0.6, 1.78], "O89": [9.62, 6.34, 2.04], "O90": [6.39, 6.3, 7.3], "O91": [4.21, 6.37, 10.19], "O92": [3.28, 7.69, 8.19], "O93": [6.61, 7.43, 9.67], "O94": [6.91, 2.36, 0.45], "O95": [5.85, 0.65, 6.95], "O96": [9.22, 1.97, 2.02], "O97": [1.09, 7.4, 10.07], "O98": [8.2, 1.56, 5.74], "O99": [6.47, 4.42, 1.95], "O100": [8.0, 9.49, 6.66], "O101": [0.52, 9.84, 9.56], "O102": [8.29, 8.94, 2.13], "O103": [1.32, 5.94, 7.26], "O104": [1.69, 0.76, 4.18], "O105": [2.78, 10.13, 6.31], "O106": [4.37, 9.18, 3.05], "O107": [5.03, 2.86, 8.65], "Pt108": [4.3, 10.54, 1.34]}}, "gap_in_hse06_ev": 5.63, "gap_in_r2scan_ev": 4.49, "levels": [{"charges": "+1/0", "above_valence_edge_in_hse06_ev": 0.94, "below_conduction_edge_in_hse06_ev": 4.69, "above_valence_edge_in_r2scan_ev": 0.45}, {"charges": "0/−1", "above_valence_edge_in_hse06_ev": 2.94, "below_conduction_edge_in_hse06_ev": 2.7, "above_valence_edge_in_r2scan_ev": 2.19}, {"charges": "−1/−2", "above_valence_edge_in_hse06_ev": 2.19, "below_conduction_edge_in_hse06_ev": 3.44, "above_valence_edge_in_r2scan_ev": 1.55}, {"charges": "−2/−3", "above_valence_edge_in_hse06_ev": 4.53, "below_conduction_edge_in_hse06_ev": 1.1, "above_valence_edge_in_r2scan_ev": 3.62}, {"charges": "−3/−4", "above_valence_edge_in_hse06_ev": 3.52, "below_conduction_edge_in_hse06_ev": 2.11, "above_valence_edge_in_r2scan_ev": 2.58}, {"charges": "0/−2", "above_valence_edge_in_hse06_ev": 2.57, "below_conduction_edge_in_hse06_ev": 3.07, "above_valence_edge_in_r2scan_ev": 1.87}, {"charges": "−2/−4", "above_valence_edge_in_hse06_ev": 4.03, "below_conduction_edge_in_hse06_ev": 1.61, "above_valence_edge_in_r2scan_ev": 3.1}], "vertical_levels": [{"from_charge": "+1", "to_charge": "0", "above_valence_edge_in_hse06_ev": 1.92, "below_conduction_edge_in_hse06_ev": 3.71}, {"from_charge": "0", "to_charge": "+1", "above_valence_edge_in_hse06_ev": 0.12, "below_conduction_edge_in_hse06_ev": 5.51}, {"from_charge": "0", "to_charge": "−1", "above_valence_edge_in_hse06_ev": 4.63, "below_conduction_edge_in_hse06_ev": 1.0}, {"from_charge": "−1", "to_charge": "0", "above_valence_edge_in_hse06_ev": 1.3, "below_conduction_edge_in_hse06_ev": 4.33}, {"from_charge": "−1", "to_charge": "−2", "above_valence_edge_in_hse06_ev": 4.53, "below_conduction_edge_in_hse06_ev": 1.1}, {"from_charge": "−2", "to_charge": "−1", "above_valence_edge_in_hse06_ev": 1.16, "below_conduction_edge_in_hse06_ev": 4.48}, {"from_charge": "−3", "to_charge": "−2", "above_valence_edge_in_hse06_ev": 2.44, "below_conduction_edge_in_hse06_ev": 3.2}, {"from_charge": "−3", "to_charge": "−4", "above_valence_edge_in_hse06_ev": 5.53, "below_conduction_edge_in_hse06_ev": 0.1}, {"from_charge": "−4", "to_charge": "−3", "above_valence_edge_in_hse06_ev": 1.76, "below_conduction_edge_in_hse06_ev": 3.87}], "u_by_charge_in_hse06_ev": {"0": 2.0, "−1": -0.74, "−2": 2.34, "−3": -1.01}, "states_in_hse06": [{"charge": "+1", "unpaired_electrons": 1, "carriers": "on or beside the defect", "lowest_of_the_charges_tried_at_fermi_levels": "below 0.94 eV", "formation_energy_in_r2scan_ev": 9.9, "correction_included_in_hse06_ev": 0.0, "bonds_of_the_added_Pt": "O at 1.88, O at 1.97, O at 1.99, O at 2.01, O at 2.03, O at 2.05 Å", "atoms_with_most_spin": [{"atom": "O63", "spin": 0.47, "from_the_added_atom_angstrom": 1.9, "bonds": "Pt at 1.88, Hf at 2.13, Hf at 2.36 Å"}, {"atom": "Pt108", "spin": 0.27}], "unpaired_electrons_tried_in_either_method": [1, 3, 5], "starts": {"HSE06": 3, "r²SCAN": 10}, "largest_force_ev_per_angstrom": 0.024, "relaxed_positions_of_atoms_that_moved_over_0.15_angstrom": {"O36": [3.51, 9.12, 11.14], "O54": [4.13, 1.08, 11.38], "O63": [4.05, 1.19, 2.69], "Pt108": [4.25, 10.5, 1.52]}}, {"charge": "0", "unpaired_electrons": 0, "carriers": "on or beside the defect", "lowest_of_the_charges_tried_at_fermi_levels": "above 0.94 eV and below 2.57 eV", "formation_energy_in_r2scan_ev": 10.35, "bonds_of_the_added_Pt": "O at 1.99, O at 2.00, O at 2.01, O at 2.02, O at 2.03, O at 2.09 Å", "unpaired_electrons_tried_in_either_method": [0, 2, 4], "starts": {"HSE06": 1, "r²SCAN": 12}, "largest_force_ev_per_angstrom": 0.049, "relaxed_positions_of_atoms_that_moved_over_0.15_angstrom": {"O36": [3.51, 9.08, 11.14], "O54": [4.13, 1.07, 11.35], "O63": [4.02, 1.34, 2.71], "Pt108": [4.25, 10.54, 1.52]}}, {"charge": "−1", "unpaired_electrons": 1, "carriers": "on or beside the defect", "formation_energy_in_r2scan_ev": 12.54, "correction_included_in_hse06_ev": 0.18, "bonds_of_the_added_Pt": "O at 1.98, O at 2.02, O at 2.09, O at 2.10, O at 2.17 Å", "atoms_with_most_spin": [{"atom": "Pt108", "spin": 0.62}, {"atom": "O63", "spin": 0.21, "from_the_added_atom_angstrom": 2.2, "bonds": "Hf at 2.00, Hf at 2.06, Pt at 2.17 Å"}], "unpaired_electrons_tried_in_either_method": [1, 3], "starts": {"HSE06": 2, "r²SCAN": 12}, "largest_force_ev_per_angstrom": 0.029, "relaxed_positions_of_atoms_that_moved_over_0.15_angstrom": {"O36": [3.32, 9.04, 10.78], "O54": [4.21, 1.07, 11.34], "O63": [3.78, 1.57, 2.64], "O64": [6.28, 7.69, 1.04], "Pt108": [4.35, 10.52, 1.6]}}, {"charge": "−2", "unpaired_electrons": 0, "carriers": "on or beside the defect", "lowest_of_the_charges_tried_at_fermi_levels": "above 2.57 eV and below 4.03 eV", "formation_energy_in_r2scan_ev": 14.08, "correction_included_in_hse06_ev": 0.48, "bonds_of_the_added_Pt": "O at 1.98, O at 2.01, O at 2.08, O at 2.10 Å", "unpaired_electrons_tried_in_either_method": [0, 2], "starts": {"HSE06": 1, "r²SCAN": 18}, "largest_force_ev_per_angstrom": 0.018, "relaxed_positions_of_atoms_that_moved_over_0.15_angstrom": {"Hf1": [2.9, 10.04, 4.17], "Hf2": [1.33, 7.47, 5.85], "Hf4": [3.92, 0.99, 6.92], "Hf7": [5.52, 5.77, 0.63], "Hf8": [6.63, 2.81, 9.71], "Hf13": [2.05, 3.92, 1.4], "Hf14": [10.1, 8.24, 3.0], "Hf16": [3.42, 2.17, 9.94], "Hf24": [-0.04, 4.79, 3.5], "Hf27": [5.14, 2.78, 1.67], "Hf33": [1.48, 9.51, 11.38], "Hf34": [6.8, 5.06, 3.88], "Hf35": [3.67, 5.55, 3.7], "O36": [3.16, 9.19, 10.49], "O37": [9.37, 8.54, 4.89], "O38": [4.21, 0.72, 4.72], "O42": [1.82, 5.53, 2.7], "O43": [7.49, 1.12, 8.99], "O44": [7.29, 3.99, 8.04], "O45": [3.92, 4.81, 1.53], "O48": [5.2, 5.53, 5.3], "O51": [10.44, 3.83, 5.14], "O54": [4.19, 1.11, 11.43], "O56": [0.5, 11.33, 0.56], "O57": [2.18, -0.41, 2.14], "O60": [1.31, 8.78, 4.2], "O63": [3.18, 2.41, 2.28], "O64": [6.32, 7.6, 1.06], "O66": [0.97, 3.01, 3.0], "O72": [0.66, 8.22, 1.32], "O74": [5.29, 6.45, 2.89], "O76": [10.77, 6.58, 4.48], "O77": [6.43, 1.79, 2.97], "O78": [4.97, 3.63, -0.34], "O81": [4.05, 5.26, 7.69], "O82": [4.73, 3.74, 3.61], "O83": [7.62, 6.92, 3.78], "O88": [6.17, -0.75, 1.69], "O89": [9.78, 6.51, 2.07], "O91": [4.06, 6.43, 10.34], "O95": [5.88, 0.51, 6.78], "O97": [1.0, 7.26, 9.85], "O107": [4.96, 2.46, 8.46], "Pt108": [4.38, 10.54, 1.64]}}, {"charge": "−3", "unpaired_electrons": 1, "carriers": "on or beside the defect", "formation_energy_in_r2scan_ev": 17.7, "correction_included_in_hse06_ev": 1.0, "bonds_of_the_added_Pt": "O at 2.04, O at 2.06, O at 2.28 Å", "atoms_with_most_spin": [{"atom": "Pt108", "spin": 0.69}, {"atom": "O57", "spin": 0.15, "from_the_added_atom_angstrom": 2.3, "bonds": "Hf at 2.07, Hf at 2.08, Hf at 2.21, Pt at 2.28 Å"}], "other_minima": [{"uncorrected_energy_over_this_in_hse06_ev": 0.43, "unpaired_electrons": 1}], "unpaired_electrons_tried_in_either_method": [1, 3], "starts": {"HSE06": 2, "r²SCAN": 14}, "largest_force_ev_per_angstrom": 0.009, "relaxed_positions_of_atoms_that_moved_over_0.15_angstrom": {"Hf8": [6.63, 2.63, 9.69], "Hf10": [7.71, 5.81, 8.96], "O36": [3.38, 9.13, 10.76], "O38": [4.19, 0.61, 4.68], "O54": [4.98, 1.61, 10.62], "O57": [1.96, -0.67, 2.27], "O62": [6.93, 4.59, 10.52], "O63": [3.63, 1.69, 2.15], "O72": [0.67, 8.09, 1.49], "O75": [9.14, 7.65, 10.64], "O88": [6.24, -0.76, 1.75], "O93": [6.71, 7.33, 9.73], "O94": [7.14, 2.23, 0.61], "O106": [4.35, 8.88, 3.33], "O107": [4.9, 2.93, 8.46], "Pt108": [3.82, 10.9, 0.84]}}, {"charge": "−4", "unpaired_electrons": 0, "carriers": "on or beside the defect", "lowest_of_the_charges_tried_at_fermi_levels": "above 4.03 eV", "formation_energy_in_r2scan_ev": 20.28, "correction_included_in_hse06_ev": 1.57, "bonds_of_the_added_Pt": "O at 2.04, O at 2.27, Hf at 2.71 Å", "unpaired_electrons_tried_in_either_method": [0, 2], "starts": {"HSE06": 1, "r²SCAN": 14}, "largest_force_ev_per_angstrom": 0.031, "relaxed_positions_of_atoms_that_moved_over_0.15_angstrom": {"Hf8": [6.78, 2.66, 9.45], "Hf13": [2.5, 3.97, 1.27], "Hf16": [3.56, 2.3, 9.75], "Hf20": [6.72, 10.35, 8.19], "Hf25": [2.84, 2.42, 4.31], "Hf33": [1.47, 9.41, 11.49], "O36": [3.25, 9.06, 10.81], "O38": [4.15, 0.83, 4.61], "O43": [7.82, 1.11, 8.69], "O45": [3.72, 5.72, 1.59], "O52": [4.85, 2.59, 6.18], "O54": [5.27, 1.21, 8.75], "O56": [0.51, 11.26, 0.55], "O57": [1.91, -0.6, 2.29], "O58": [1.97, 2.63, -0.23], "O63": [3.5, 1.65, 1.77], "O64": [6.27, 7.63, 1.07], "O65": [2.78, 0.8, 8.56], "O67": [5.83, 9.93, 10.16], "O72": [0.62, 8.09, 1.36], "O73": [8.47, 9.58, 9.28], "O81": [3.88, 5.41, 7.41], "O82": [4.05, 3.68, 3.1], "O88": [6.25, -0.83, 1.8], "O95": [5.84, 0.2, 6.52], "O97": [1.0, 7.24, 9.89], "O102": [8.49, 8.91, 2.05], "O106": [4.36, 8.98, 3.36], "O107": [5.04, 3.58, 8.85], "Pt108": [4.58, 11.32, 0.29]}}]}